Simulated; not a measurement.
{"formula": "Cs3Ta(O2)4", "space_group": "I-42m", "property": "spin–orbit splittings at the band edges", "method": {"name": "r²SCAN with spin–orbit coupling", "program": "dft", "known_error": "In our tests on 11 semiconductors with no atom heavier than tellurium, r²SCAN's split-off energies were typically 5% under the measured ones (in Carrier and Wei, arXiv:cond-mat/0403409), while its gaps are usually too narrow, and its spin splittings have had only one test against measurement (Sakano et al., arXiv:1205.3005)."}, "notes": ["The bands, and so the gap, were made self-consistent with spin–orbit coupling, with no atom moved.", "Coordinates of k are in the reciprocal axes of the conventional cell.", "The remaining notes are on the crystal's structure and ground state.", "In a wide-gap oxide of Ti, V, Nb, Ta, Mo or W, the gap in r²SCAN is typically 0 to 15% below the measured edge of absorption, by our tests."], "structure": {"cell": {"a": 7.435, "c": 8.292}, "sites": [["Cs", "2a", 0, 0, 0], ["Cs", "4d", 0, 0.5, 0.25], ["Ta", "2b", 0, 0, 0.5], ["O", "8i", 0.1294, 0.1294, 0.3227], ["O", "8i", 0.1953, 0.1953, 0.4821]], "relaxed_in": "r²SCAN", "starting_structure": "a calculated one from the Materials Project"}, "values": {"r²SCAN_gap_without_the_coupling_eV": 3.9, "r²SCAN_gap_with_the_coupling_eV": 3.9, "valence_top_at": "zone-boundary point k = (0.5, 0.5, 0.5)", "conduction_bottom_at": "near k = (0, 0, 0.58)", "valence_spin_splitting_meV": 0, "conduction_spin_splitting_meV": 0}, "ground_state": {"method": "r²SCAN", "program": "dft", "energy_above_hull_meV_per_atom": 102, "magnetic_order": "none"}, "notes_on_the_results": {"notes": ["Without the coupling, neither edge is a threefold level that lies clear of the other bands, so no split-off energy is given.", "Spins at the valence edge: the band's two branches lie within 1 meV of each other. The edge is a valley away from the k-points at which time reversal makes them meet, so it has no linear coefficient.", "Spins at the conduction edge: the band's two branches lie within 1 meV of each other. The edge is a valley away from the k-points at which time reversal makes them meet, so it has no linear coefficient."]}, "run_times": {"this_property": ["r²SCAN+SOC single point with band energies (12 atoms, 45 k-points, with a search for the band edges over many further k-points): 30 s on 16 vCPUs (AMD EPYC)."]}}